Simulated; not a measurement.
{"formula": "ScCl", "space_group": "R-3m", "property": "magnetic moments under pressure", "method": {"name": "r²SCAN+rVV10, from cells of slightly less and more volume with the shape and atoms relaxed, at 0 K", "program": "dft", "known_error": "In our tests of r²SCAN on three strongly magnetic metals, the net moment's fall with pressure was within 12% of the measured one in two of them, but three times too small in YFe₂, and in 29 crystals whose d ln m/d ln V was 1 or more, another meta-GGA found no magnetic order in half, and typically differed by a factor of two in the rest."}, "notes": ["Its molecules, chains or layers are only weakly bound to one another, so the modulus, and any slope per GPa, is rough.", "The remaining notes are on the crystal's structure and ground state.", "Without a U, r²SCAN+rVV10 can turn an insulating oxide or halide with moments into a metal.", "r²SCAN+rVV10 can give a metal moments that are too large, or that the real one lacks, and can choose the wrong order."], "caution": "Some of these results are doubtful; see the notes after them.", "structure": {"cell": {"a": 3.459, "c": 26.536}, "sites": [["Sc", "6c", 0, 0, 0.214], ["Cl", "6c", 0, 0, 0.3913]], "relaxed_in": "r²SCAN+rVV10", "starting_structure": "a calculated one from the Materials Project"}, "values": {"log_moment_slope_with_log_volume": -0.15, "hydrostatic_bulk_modulus_GPa": 30.3}, "ground_state": {"method": "r²SCAN+rVV10", "program": "dft", "energy_above_hull_meV_per_atom": 0, "magnetic_order": "ferromagnetic", "kind_of_order_is_decided_in_this_method": false}, "notes_on_the_results": {"notes": ["With 2% less and more volume (steps of 0.02 in ln V), and the shape and atoms relaxed, in the same magnetic order, the pressure changes by +0.67 and −0.54 GPa, which is a bulk modulus of 30.3 GPa. Each 1% of volume changes a by 0.20% and c by 0.60%.", "The integral of the spin density's size, which is 0.43 μB per atom, changes by +0.30% when squeezed and by −0.30% when stretched, so d ln m/d ln V is −0.15. The net moment changes by +0.003 and −0.003 μB per formula unit.", "Its elastic constants didn't settle whether the structure is mechanically stable, and these results are for it with its symmetry kept.", "The remaining notes are on the crystal's structure and ground state.", "The magnetic order is undecided, since the lowest states are too close to rank with confidence."]}, "run_times": {"this_property": ["r²SCAN+rVV10 relaxation in a fixed cell, 7 runs (4 atoms, 2,700 k-points, spin-polarised): from 13 s (1 step) to 27 s (4 steps) on 16 vCPUs (AMD EPYC), summing to 2.2 min."]}}